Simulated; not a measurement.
{"material": "amorphous SiO₂/largely crystalline HfO₂ with an oxide layer of Sc", "family": "dipole layers between amorphous silica and largely crystalline hafnia", "design": {"dopant": "Sc", "codopant": null, "share": 50}, "added_cations_1e14_per_cm2": {"Sc": 7.26}, "method": "Learned potentials made this structure. NEP89 quenched the two films, and PET-MAD relaxed them, and then, with every mass set to 25 u, melted the middle of the stack at 5000 K, held it at 3200 K for 4.5 ps, cooled it to 1400 K in 9 ps and then to 100 K, and relaxed it. r²SCAN at 500 eV (PAW, Γ point, dipole correction) then relaxed it for up to 12 steps, towards 0.12 eV/Å. Atoms tagged 0 stayed where the potentials put them, and those tagged 2 moved as one body. The undoped stacks' and crystalline oxides' values were calculated beforehand in the DFT code, with the same PAW files. A threshold shift is the vacuum step of a blank, which is the same stack with a layer of HfO₂, less this stack's.", "check_against_measurements": "This method missed its check: for six elements, differences between mean shifts were 0.32 V off, where 0.25 was allowed and predicting no change gives 0.44. That supports a large change's direction, and not its size. The other quantities are unchecked. Measured with Sc alone, in other stacks: −0.05 V for a whole film of its oxide, with fixed charge taken out (Adachi et al., ECS Transactions 11(4), 157, 2007).", "limits": "There is no silicon channel, gate metal or fixed charge, and the layer was put at the interface by hand. The potentials have no explicit long-range electrostatics. PET-MAD's energies favour large dipoles more than r²SCAN's do, so it probably exaggerates differences between layers. The slab's free faces can set its gap. The melt's height is fixed by an assumed volume for each oxide, which the added thickness mostly repeats.", "note": "This is one small glass. Its step scatters from glass to glass by 0.6 to 1.2 V, depending on the layer, so only the mean of many is a prediction. A state's shares are as the DFT code divides it among the atoms, and another division would give other shares.", "zero_of_the_shifts": "The blank only adds HfO₂ to HfO₂, which should shift nothing, yet its vacuum step lies 0.26 ± 0.05 V from that of the stack with no layer, for an unknown cause. So the zero of these shifts is unsure by about that much, and those from the blank were mostly more negative than the measured ones. This layer's mean shift is negative from the blank and positive from the stack with no layer, so the calculation doesn't show which way it moves a threshold.", "threshold_shift_of_all_cells_V": {"mean": -0.062, "standard_error": 0.065, "cells": 127, "mean_from_the_stack_with_no_layer": 0.209}, "r2SCAN": {"vacuum_step_hafnia_less_silica_eV": -1.799, "slab_gap_eV": 3.626, "highest_filled_state_shares": {"O": 0.94, "Si": 0.01, "Hf": 0.01, "Sc": 0.03}, "lowest_empty_state_shares": {"O": 0.38, "Si": 0.0, "Hf": 0.52, "Sc": 0.1}, "threshold_shift_V": -0.2, "largest_force_left_eV_per_angstrom": 0.115, "dopants": {"Sc": {"effective_coordination_number": 4.53, "oxygen_bond_angstrom": 2.051, "share_of_its_oxygens_on_Si": 0.43, "share_of_its_oxygens_on_Hf": 0.64}}, "Si_O_Si_bridges": 41, "oxygens_on_one_Si": 14, "O_O_bonds": 0}, "HSE06_on_that_structure": {"vacuum_step_hafnia_less_silica_eV": -1.939, "slab_gap_eV": 4.628}, "structure_from_the_learned_potentials": {"cell_angstrom": [10.5, 10.5, 29.0], "elements": "O O O O Si O O Si O O O Si O O Si O O Si O O O O O O O O O O Si O Si O Si O O Si O Si O O O O Si O Si O O Si O O Si Si Si O O Si O O O O O Si Si O Si Si O Si Si Si O O O O O O O O O O O Hf Hf O Hf Hf O O O O O O O O O O O O O Hf O Hf O Hf O O O Hf O O O O Hf O O O O O Hf O Hf O Hf Hf Hf Hf Hf Hf Hf Hf O O O Hf Hf O O Hf O O O Hf O Hf O O O O Sc Sc O Sc O Sc O O O Sc O Sc O Sc Sc O", "tags": "10111101010011110011001101001001100010001001010101010111000000010100100111211111222121211122212122222212121112221111221211211111212212222222111211111111111111111111", "positions_angstrom": [[1.561, 1.846, 10.132], [8.316, 8.392, 5.591], [3.42, 6.869, 16.029], [2.253, 1.017, 12.775], [1.943, 2.17, 11.666], [9.596, 5.292, 12.4], [6.318, 6.711, 5.412], [3.097, 5.781, 17.14], [1.421, 1.264, 5.666], [6.131, 0.754, 10.552], [6.534, 1.057, 6.091], [5.37, 5.598, 6.104], [5.479, 8.68, 10.163], [3.977, 5.178, 9.905], [9.64, 9.934, 10.871], [1.642, 5.186, 11.327], [9.181, 1.003, 5.732], [1.27, 0.757, 8.963], [6.862, 10.254, 12.961], [8.732, 0.788, 11.279], [0.269, 9.429, 5.867], [5.67, 9.144, 5.899], [7.87, 7.306, 12.284], [3.323, 7.554, 9.063], [2.613, 5.385, 7.707], [7.084, 4.878, 11.411], [7.86, 4.992, 8.268], [8.038, 2.604, 7.449], [3.252, 4.737, 11.303], [3.978, 0.631, 5.867], [2.709, 4.539, 6.323], [8.967, 6.268, 10.092], [3.838, 8.403, 10.348], [3.137, 3.019, 6.62], [5.168, 0.045, 8.164], [8.206, 8.943, 8.491], [0.49, 10.142, 9.949], [0.126, 0.5, 6.25], [1.202, 4.577, 5.731], [2.591, 0.856, 8.036], [3.264, 3.113, 11.51], [9.595, 8.329, 7.913], [6.825, 8.054, 6.174], [4.148, 5.223, 12.592], [2.78, 1.459, 6.535], [3.57, 10.051, 10.203], [8.992, 4.563, 5.929], [8.258, 5.943, 11.524], [10.44, 6.802, 5.938], [2.39, 6.255, 18.539], [10.389, 5.257, 6.411], [2.433, 0.908, 14.407], [3.793, 6.082, 8.548], [10.095, 9.256, 12.244], [9.887, 3.92, 10.211], [7.197, 0.903, 11.792], [3.939, 5.173, 5.435], [8.042, 10.459, 7.926], [7.034, 8.044, 7.802], [0.086, 0.824, 7.862], [4.993, 6.322, 7.505], [9.786, 8.22, 6.297], [7.77, 4.099, 6.919], [8.468, 9.081, 10.07], [9.235, 4.966, 9.138], [5.166, 10.251, 9.744], [6.305, 4.276, 6.26], [5.329, 0.082, 6.541], [0.204, 4.382, 11.565], [7.97, 1.132, 6.814], [10.423, 5.112, 8.046], [3.37, 7.746, 11.701], [5.51, 8.274, 17.472], [1.841, 3.58, 19.665], [5.759, 7.102, 23.534], [7.128, 2.644, 18.45], [4.728, 3.55, 19.973], [6.97, 0.648, 15.785], [4.531, 10.336, 19.861], [1.163, 10.498, 14.984], [8.521, 1.85, 21.771], [1.801, 8.847, 23.16], [4.388, 0.099, 22.061], [5.215, 3.078, 14.718], [9.635, 3.6, 22.06], [5.225, 5.376, 19.402], [5.8, 5.345, 21.578], [9.682, 3.625, 19.865], [8.358, 5.506, 16.624], [7.03, 5.507, 18.785], [8.201, 7.096, 23.586], [2.949, 0.098, 23.584], [3.272, 5.349, 21.772], [2.991, 9.625, 17.402], [0.508, 7.1, 23.532], [0.042, 4.688, 17.731], [5.759, 3.598, 23.535], [0.551, 8.846, 21.575], [2.949, 3.598, 23.588], [1.801, 5.348, 23.16], [8.2, 0.098, 23.584], [7.053, 8.847, 23.161], [7.87, 7.879, 15.391], [1.802, 1.846, 23.16], [0.954, 1.636, 17.537], [0.55, 5.349, 21.574], [4.46, 1.909, 17.627], [2.708, 9.196, 19.316], [0.932, 8.713, 18.456], [3.272, 1.85, 21.771], [8.523, 8.848, 21.771], [8.521, 5.349, 21.77], [9.641, 8.887, 19.247], [9.446, 10.01, 17.397], [1.984, 0.368, 19.772], [3.939, 0.342, 14.765], [8.2, 3.6, 23.587], [5.799, 1.84, 21.578], [0.83, 5.29, 19.464], [0.549, 1.839, 21.576], [7.085, 8.371, 13.684], [6.841, 0.18, 18.838], [7.052, 1.846, 23.162], [6.007, 8.899, 19.299], [0.637, 3.331, 16.272], [8.511, 4.146, 18.168], [0.783, 1.945, 19.544], [9.058, 5.75, 14.709], [4.386, 3.599, 22.064], [5.462, 1.754, 19.245], [2.949, 7.098, 23.585], [5.8, 8.846, 21.577], [4.598, 7.294, 19.905], [9.638, 0.099, 22.059], [7.052, 5.348, 23.162], [3.272, 8.848, 21.771], [0.509, 3.6, 23.53], [4.387, 7.1, 22.061], [5.759, 0.099, 23.533], [0.508, 0.098, 23.532], [9.728, 0.252, 19.964], [8.033, 0.972, 17.335], [7.808, 8.144, 18.774], [9.638, 7.099, 22.059], [2.264, 2.332, 15.196], [10.348, 7.237, 14.547], [10.001, 6.947, 19.935], [2.347, 4.495, 16.468], [0.969, 10.232, 16.995], [6.098, 4.214, 13.017], [7.2, 5.377, 14.076], [3.984, 8.812, 15.838], [2.588, 8.455, 14.266], [0.7, 8.756, 13.79], [4.526, 5.02, 17.527], [6.743, 2.2, 12.67], [10.206, 4.155, 14.827], [5.817, 1.227, 14.338], [9.148, 2.624, 16.908], [7.227, 7.117, 17.092], [0.688, 3.018, 12.288], [3.974, 3.147, 16.234], [3.688, 7.061, 13.481], [5.246, 8.055, 14.226]]}, "structure_after_r2SCAN": {"cell_angstrom": [10.5, 10.5, 29.0], "elements": "O O O O Si O O Si O O O Si O O Si O O Si O O O O O O O O O O Si O Si O Si O O Si O Si O O O O Si O Si O O Si O O Si Si Si O O Si O O O O O Si Si O Si Si O Si Si Si O O O O O O O O O O O Hf Hf O Hf Hf O O O O O O O O O O O O O Hf O Hf O Hf O O O Hf O O O O Hf O O O O O Hf O Hf O Hf Hf Hf Hf Hf Hf Hf Hf O O O Hf Hf O O Hf O O O Hf O Hf O O O O Sc Sc O Sc O Sc O O O Sc O Sc O Sc Sc O", "tags": "10111101010011110011001101001001100010001001010101010111000000010100100111211111222121211122212122222212121112221111221211211111212212222222111211111111111111111111", "positions_angstrom": [[1.584, 1.921, 10.044], [8.316, 8.392, 5.591], [3.932, 6.857, 15.631], [2.44, 0.957, 12.53], [2.038, 2.197, 11.56], [9.661, 5.28, 12.287], [6.318, 6.711, 5.412], [3.457, 5.816, 16.748], [1.421, 1.264, 5.666], [6.017, 0.86, 10.424], [6.534, 1.057, 6.091], [5.37, 5.598, 6.104], [5.325, 8.722, 10.292], [4.038, 5.19, 9.886], [9.588, 10.058, 10.833], [1.682, 5.162, 11.242], [9.181, 1.003, 5.732], [1.27, 0.757, 8.963], [6.981, 10.451, 12.669], [8.722, 0.978, 10.933], [0.269, 9.429, 5.867], [5.67, 9.144, 5.899], [8.136, 7.331, 12.377], [3.28, 7.538, 9.089], [2.613, 5.385, 7.707], [7.081, 5.089, 11.294], [7.86, 4.992, 8.268], [8.038, 2.604, 7.449], [3.302, 4.783, 11.282], [3.978, 0.631, 5.867], [2.709, 4.539, 6.323], [9.056, 6.321, 10.037], [3.663, 8.456, 10.372], [3.137, 3.019, 6.62], [5.168, 0.045, 8.164], [8.206, 8.943, 8.491], [0.508, 10.165, 9.995], [0.126, 0.5, 6.25], [1.202, 4.577, 5.731], [2.591, 0.856, 8.036], [3.346, 3.163, 11.487], [9.595, 8.329, 7.913], [6.825, 8.054, 6.174], [4.21, 5.356, 12.52], [2.78, 1.459, 6.535], [3.44, 10.096, 10.118], [8.992, 4.563, 5.929], [8.347, 6.018, 11.466], [10.44, 6.802, 5.938], [2.713, 6.326, 18.119], [10.389, 5.257, 6.411], [2.686, 0.915, 14.155], [3.793, 6.082, 8.548], [9.894, 9.518, 12.322], [9.876, 3.895, 10.186], [7.212, 1.093, 11.511], [3.939, 5.173, 5.435], [8.042, 10.459, 7.926], [7.034, 8.044, 7.802], [0.086, 0.824, 7.862], [4.993, 6.322, 7.505], [9.786, 8.22, 6.297], [7.77, 4.099, 6.919], [8.46, 9.098, 10.077], [9.235, 4.966, 9.138], [5.06, 10.268, 9.734], [6.305, 4.276, 6.26], [5.329, 0.082, 6.541], [0.265, 4.342, 11.496], [7.97, 1.132, 6.814], [10.423, 5.112, 8.046], [3.017, 7.929, 11.736], [5.844, 8.29, 17.181], [2.227, 3.632, 19.33], [6.152, 7.12, 23.198], [7.489, 2.619, 18.082], [5.104, 3.549, 19.646], [7.337, 0.46, 15.376], [4.905, 10.365, 19.547], [1.413, 10.513, 14.676], [8.914, 1.868, 21.436], [2.194, 8.865, 22.824], [4.781, 0.116, 21.725], [5.492, 3.126, 14.562], [10.028, 3.618, 21.725], [5.545, 5.376, 19.073], [6.192, 5.363, 21.242], [10.047, 3.622, 19.534], [8.794, 5.581, 16.39], [7.34, 5.46, 18.445], [8.594, 7.114, 23.25], [3.342, 0.116, 23.249], [3.665, 5.366, 21.437], [3.318, 9.697, 17.124], [0.901, 7.118, 23.196], [0.395, 4.657, 17.431], [6.152, 3.616, 23.2], [0.944, 8.864, 21.239], [3.342, 3.616, 23.252], [2.194, 5.366, 22.824], [8.593, 0.115, 23.249], [7.446, 8.865, 22.826], [8.323, 7.879, 15.202], [2.194, 1.864, 22.825], [1.268, 1.648, 17.211], [0.942, 5.366, 21.238], [4.803, 1.869, 17.334], [3.041, 9.254, 19.024], [1.274, 8.761, 18.17], [3.665, 1.867, 21.436], [8.916, 8.865, 21.435], [8.914, 5.367, 21.434], [9.968, 8.913, 18.924], [9.754, 10.016, 17.091], [2.356, 0.429, 19.482], [4.221, 0.454, 14.532], [8.593, 3.617, 23.252], [6.192, 1.858, 21.242], [1.204, 5.332, 19.107], [0.942, 1.857, 21.24], [7.612, 8.737, 13.578], [7.191, 0.173, 18.451], [7.445, 1.864, 22.826], [6.356, 8.914, 18.995], [0.925, 3.388, 15.903], [8.861, 4.134, 17.83], [1.156, 2.002, 19.199], [9.34, 5.948, 14.421], [4.779, 3.617, 21.729], [5.841, 1.758, 18.923], [3.342, 7.116, 23.25], [6.193, 8.864, 21.242], [4.96, 7.298, 19.586], [10.031, 0.117, 21.723], [7.445, 5.366, 22.827], [3.665, 8.866, 21.435], [0.902, 3.618, 23.194], [4.78, 7.118, 21.726], [6.152, 0.117, 23.198], [0.901, 0.116, 23.196], [10.098, 0.266, 19.639], [8.36, 0.962, 16.945], [8.129, 8.12, 18.505], [10.03, 7.117, 21.723], [2.518, 2.373, 14.866], [10.781, 7.351, 14.048], [10.378, 6.964, 19.597], [2.654, 4.561, 16.091], [1.281, 10.227, 16.666], [6.237, 4.33, 12.94], [7.47, 5.29, 14.02], [4.426, 8.946, 15.64], [2.984, 8.617, 14.224], [1.183, 8.773, 13.251], [4.824, 4.997, 17.217], [6.839, 2.387, 12.406], [10.548, 4.388, 14.567], [6.073, 1.299, 14.092], [9.457, 2.636, 16.501], [7.546, 7.073, 16.825], [0.764, 2.981, 12.226], [4.207, 3.135, 15.999], [4.071, 7.237, 13.41], [5.729, 8.277, 13.981]]}, "run_times": ["melt and quench of 2 cells with the learned potential PET-MAD, 64 runs (164 atoms): 3,988 to 5,623 s each on 4 vCPUs (AMD EPYC).", "r²SCAN relaxation, 127 runs (164 atoms): 100 to 1,087 s each on 16 vCPUs (AMD EPYC, Intel Xeon).", "HSE06 single point, 4 runs (164 atoms): 388 to 533 s each on 16 vCPUs (AMD EPYC)."]}